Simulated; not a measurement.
{"film": "amorphous In–Ga–Zn oxide (In:Ga:Zn = 3:1:1)", "defect": "a proton", "series": "Protons in whole cells of amorphous In–Ga–Zn oxides, from film to film", "method": "Plane-wave PAW DFT in our DFT code, at the one k-point (¼, ¼, ¼) and at the film's own fixed lattice. r²SCAN found the structures, with the middle of a smooth cutoff at 330 eV in the searches and then at 540 eV. HSE06, DD-PBE0 and HISS are single points at those structures, at 510 eV. DD-PBE0 has 1/ε∞ = 0.26 of exact exchange, by the film's calculated ε∞, and HISS is a double range-separated hybrid. An even number of electrons was relaxed without spin, and then tested for a lower magnetic state in r²SCAN, but not in the hybrids. \"HSE06, relaxed\" has each structure converged again in HSE06. The search alone was at the k-point (½, ½, ½). A site is named by the metals about its O in the perfect film. The proton was relaxed from three starts on every O, and from more on the lower ones, with no anneal of the film. The hydride was relaxed in holes throughout the cell, and again about the lowest. A minimum or a hop wasn't kept if its atoms that move over 0.5 Å are 20 or more, and form a chain across the cell, and so join their own images. A glass can relax for good when it's disturbed. So at low or limiting minima the defect was undone and the film relaxed, and any gain of over 0.05 eV was added back there, and at each minimum that is nearer to that film than to the first. That test can miss a gain, so a low site may still owe some of its depth to one. It can also find a gain that a form hadn't taken, which puts that form too high. At −1, H was also searched throughout the cell as a hydroxyl beside two electrons that metals trap, mostly by drawing two metals together as the O between them made way. That search was at (¼, ¼, ¼), and passed over any form whose undoing left the glass itself lower. Each such form has its own correction for images. It had no hops, so how fast it arises is unknown. Hops between those minima were then tried in rounds, the likeliest to carry the flow first, by nudged elastic bands or from guessed saddles, and each saddle was converged and relaxed down both sides. It gets the lesser of their gains, and lies no lower than either. A converged elastic band also joins its own ends, at its top, and a low one that failed to was run longer, with twice the images. A band can step over a narrow saddle or a gain, or pass through a minimum or a hop that spans the cell, and so may join its ends too low. The search paired only minima whose O lie within 3.5 Å in the perfect film, and tried at most two hops between two O. But the film can shift two O together, so a last stage also allowed pairs whose O lie further apart, and any hop that was guessed to be low. It tried those that were likely to lower the way across, in up to six rounds. The long-range barrier is the top of the lowest way that was found from a site to its own periodic image, over the cell's lowest site, without the zero-point energy. The diffusivity D is that of one defect in equilibrium on the whole periodic network, as the mean of three axes. The search aims at the lowest way in any direction, so D is often that of one channel, which repeats from cell to cell. Rates are from harmonic transition-state theory with quantum modes and no thermal expansion, times Skodje and Truhlar's tunnelling factor for a parabolic barrier. A prefactor is one saddle's rate divided by exp(−barrier/kT), so it includes the zero-point energy, which the barrier leaves out. Every method's rate has r²SCAN's prefactor, in which any other mode within 15 cm⁻¹ of zero counts as 15. The modes are the whole cell's, at the search's settings. A site's share of the time includes its vibrations' free energy, and a rate from the lowest site counts only for that site's share. Only the sites and saddles that matter most were converged at 540 eV, and have their own hybrids and modes. The rest keep the search's energies, moved as those moved on average, though a hybrid can reorder them by a few tenths of an eV. A linear fit of ours, of the hybrids' energies to interatomic distances, then picked any further minima of charge +1 that a hybrid might put under the lowest, and up to three of those were converged too. One was passed over if it lay in another relaxed film, or if its own or a neighbour's undoing showed a gain in r²SCAN, or by that fit one of over half its depth in a hybrid. No value is the fit's. It also picked saddles to converge, where their assumed heights made a hybrid's way across seem too low or too high. A step's free energy is never taken as lower than that of either end. Where unconverged minima more than halved D in that way, the weightiest were converged too. A missed hop would make D too low, and a missed deeper site too high. A real film also has rarer and deeper sites than one cell, and other defects that trap, so fewer defects should move more slowly there. A formation energy has the Fermi level at the same method's conduction edge, with the atoms at rest, counts O from ½O₂ and H from ½H₂, and has Kumagai and Oba's correction for a charge's images, as the mean over the cell's converged structures at that charge. The level is the Fermi level at which the lowest forms that were found at the two charges tie, wherever they lie in the cell. It's counted from that edge, so one in the gap is negative. D at the edge is for the Fermi level at the conduction edge, if the proton freely becomes the cell's lowest hydride or, where that was searched, its lowest hydroxyl beside two trapped electrons, which are assumed not to move. It counts H's own three modes in each. A hydride can in fact hop, which may raise it by several decades where the (+1/−1) level is in the gap, while a lower form at −1 would lower it. In, Ga and Zn count as bonded to O within 2.65, 2.35 and 2.5 Å, and to H within 2.45, 2.2 and 2.25. A bond to O is broken or made if it passes that by 0.15 Å on both sides.", "film's_making": "The film is modelled by 8 cubic, periodic and stoichiometric cells of 168 atoms, with no surface and no hydrogen of their own. A learned potential cooled each from a melt, at 10 K/ps from 1,900 to 700 K, at no pressure. r²SCAN relaxed the cells to zero pressure, though a cube keeps a shear stress of about 1 GPa, and aged them: it put a vacancy (neutral, and +2) or a proton at each O, or a hydride beside each metal atom, relaxed, undid that and relaxed again, and kept any form that was over 0.04 eV lower with no O–O or metal–metal bond. A wider search can still find lower ones. A sputtered or ALD film isn't made so, and its structure may differ.", "known_errors": "In six cells of different compositions, r²SCAN's search went on with more starts at every O and about 70% more hops, but within its limits on which minima it pairs. That moved the barrier by at most 0.04 eV (3%), and D at 300 °C by at most 0.4 of a decade. An anneal by a learned potential, of 32 ps at up to 900 K, then led to a deeper site in two, by 0.12 and 0.18 eV (9 and 15% of the barrier, and about a decade in D), or in all six, by up to 0.5, if changes that span the cell count. In 14 cells the lowest site and the two weightiest saddles were converged again in a cell eight times as large, in r²SCAN at the lower cutoff and with no new search. The heights of 27 saddles moved by 0.12 eV (root mean square; 9% of the mean barrier), and by up to 0.3, while 1 didn't converge. None of those cells was of lowered density. Some of a site's depth in a hybrid may be a gain of the film's that r²SCAN lacks. The remaining tests were of single hops in such films. At the full cutoff and with opposite finite differences, 12 hops' r²SCAN prefactors moved by 0.08 of a decade (root mean square; 20%), but the harmonic approximation itself wasn't tested. At the same structures, 31 r²SCAN barriers differed in VASP by 0.05 eV (root mean square; 6%). Against the RPA at the same structures, 36 barriers of defects with H were on average 12% lower in r²SCAN, and 7 to 8% in HSE06 and DD-PBE0, while HISS's scattered by 12%. For 24 of bare vacancies, the root mean square difference was 5% in HSE06 and DD-PBE0, 10% in r²SCAN and 14% in HISS.", "lab_check": "For H⁺ in crystalline In₂O₃, HSE06's diffusivity at 450 °C was 6 times the measured one, within our bar of 30 times, but its activation energy was 44% (0.21 eV) too high, which misses our bar of 25%. In amorphous InGaZnO₄, HSE06's diffusivity (a geometric mean of eight cells) was off from four measured ones by a factor of 12 (from the logarithms' root mean square), within the bar of 30, being about 12 times too low at 100 °C and 19 times too high at 400. Its activation energy was 54% (0.44 eV) over the slope through those four, which misses the bar of 25%, and the other methods' were 46 to 68% over. The search was widened after the first comparison, in which HSE06 had a factor of 14 and 61%. The four are from one study, by way of a later paper's figure, of films rich in H whose ratio we took to be 1:1:1, and don't lie on one line: deuterium's slope up to 200 °C is 0.89 eV, and H's from 300 °C is 1.29. In crystalline ZnO, where we set no bar as measured slopes disagree, HSE06's diffusivity at 300 °C was about 85 times two measured ones, which traps may lower. Models of films' anneals and transistors' drift that were built on like calculations have missed their tests against measurements.", "cell": {"name": "cell 4", "atoms": "In42 Ga14 Zn14 O98", "side_Å": 13.01, "film's_density_g/cm³": 6.27, "defects_per_cm³": "5e+20"}, "search": "438 relaxations and 364 tried hops (4 of them in the last stage) gave 306 minima and 287 saddles that were kept. Of those, 6 sites and 10 tops were converged at 540 eV and kept, which in r²SCAN at 300 °C have 100% of the defect's time and 72% of the resistance. The main ones are given.", "lowest_sites": [{"site": "O 96 (In4)", "hydrogen": [{"nearest_O_Å": 1.05, "next_O_Å": 1.36, "between_those_O_Å": 2.39, "nearest_O's_metals": "In at 2.13 Å (5 O), In at 2.21 Å (6 O), In at 2.33 Å (6 O)", "Bader_charge_e": 0.63}], "film's_change": {"furthest_move": "Zn by 1.19 Å", "move_over_0.5_Å": "1 Zn, 2 In and 1 O", "bonds_broken": "2 In–O and 2 Zn–O", "bonds_made": "1 Zn–O"}, "over_the_lowest_eV": {"r²SCAN": 0.0, "HSE06": 0.08, "DD-PBE0": 0.09, "HISS": 0.28, "HSE06, relaxed": 0.06}, "share_of_the_defect's_time_in_r²SCAN": {"100 °C": "100%", "400 °C": "99%"}}, {"site": "O 144 (InZn3)", "hydrogen": [{"nearest_O_Å": 0.999, "next_O_Å": 1.65, "between_those_O_Å": 2.62, "nearest_O's_metals": "Zn at 1.99 Å (4 O), In at 2.13 Å (5 O), Zn at 2.41 Å (5 O)", "Bader_charge_e": 0.62}], "film's_change": {"furthest_move": "Zn by 0.79 Å", "move_over_0.5_Å": "1 Zn", "bonds_broken": "1 Zn–O", "bonds_made": "1 Zn–O"}, "over_the_lowest_eV": {"r²SCAN": 0.11, "HSE06": 0.0, "DD-PBE0": 0.0, "HISS": 0.0, "HSE06, relaxed": 0.0}, "share_of_the_defect's_time_in_r²SCAN": {"100 °C": "0%", "400 °C": "0%"}}], "lowest_way_across_in_r²SCAN": {"steps": 11, "sites": "O 156 (In2Ga), O 87 (In3Zn), O 128 (In2Zn2), O 83 (In2Zn), O 167 (In2Ga), O 82 (In3), O 156 (In2Ga)"}, "limiting_steps": [{"step": "the proton turns on its O", "top": "a saddle", "sites": ["In2Ga"], "H_moves_Å": 1.78, "film's_change": {"furthest_move": "O by 0.58 Å", "move_over_0.5_Å": "1 O", "bonds_broken": "1 In–O"}, "hydrogen": [{"nearest_O_Å": 0.98, "next_O_Å": 2.05, "between_those_O_Å": 2.85, "nearest_O's_metals": "Ga at 1.88 Å (4 O), In at 2.20 Å (6 O)", "Bader_charge_e": 0.59}], "atoms_within_3.5_Å_of_the_moving_H_xyz": "H 0.00 0.00 0.00; O 0.84 0.24 -0.45; O -1.96 -0.32 -0.52; Ga 0.12 1.53 -1.61; In 1.47 -1.87 -0.25; O -0.16 -2.50 1.01; In -2.33 1.39 0.60; O 0.20 2.03 1.94; O 0.01 -2.21 -1.78; O -0.78 2.76 -0.56; O 1.84 -0.91 2.11; In -1.64 -2.61 -0.51; O -0.96 0.94 -2.95; O -1.55 -0.09 2.90; In -0.02 -1.69 2.93", "imaginary_wavenumber_cm⁻¹": 276, "over_the_lowest_site_eV": {"r²SCAN": 1.15, "HSE06": 1.03, "DD-PBE0": 1.03, "HISS": 1.03, "HSE06, relaxed": 1.02}, "prefactor_from_r²SCAN's_lowest_site_THz": {"100 °C": 0.23, "200 °C": 0.38, "300 °C": 0.54, "400 °C": 0.68}, "share_of_the_network's_resistance_in_r²SCAN": {"100 °C": "70%", "400 °C": "31%"}}, {"step": "the proton moves to another O", "top": "a saddle", "sites": ["In3", "In2Ga"], "H_moves_Å": 1.0, "film's_change": {"furthest_move": "O by 0.78 Å", "move_over_0.5_Å": "1 O", "bonds_broken": "1 In–O"}, "hydrogen": [{"nearest_O_Å": 1.196, "next_O_Å": 1.27, "between_those_O_Å": 2.45, "nearest_O's_metals": "Ga at 1.83 Å (4 O), In at 2.12 Å (6 O)", "Bader_charge_e": 0.6}], "atoms_within_3.5_Å_of_the_moving_H_xyz": "H 0.00 0.00 0.00; O 1.15 0.34 -0.02; O -1.26 -0.15 0.01; Ga 0.73 1.75 -1.12; O 0.57 -2.09 -1.28; In -1.65 1.59 1.13; In 2.01 -1.57 0.28; O -0.40 1.18 -2.44; In -1.04 -2.55 -0.01; O 0.41 -2.40 1.54; O -0.18 2.99 -0.08; In -2.48 0.75 -1.74; In -0.14 -1.20 -2.95; O 0.74 2.23 2.42", "imaginary_wavenumber_cm⁻¹": 844, "over_the_lowest_site_eV": {"r²SCAN": 1.17, "HSE06": 1.09, "DD-PBE0": 1.1, "HISS": 1.17, "HSE06, relaxed": 1.08}, "prefactor_from_r²SCAN's_lowest_site_THz": {"100 °C": 3.6, "200 °C": 3.0, "300 °C": 2.6, "400 °C": 2.4}, "share_of_the_network's_resistance_in_r²SCAN": {"100 °C": "16%", "400 °C": "12%"}, "sets_the_barrier_in": ["r²SCAN", "HSE06", "DD-PBE0", "HSE06, relaxed"]}, {"step": "the proton moves to another O", "top": "a saddle", "sites": ["In2Zn", "GaZn2"], "H_moves_Å": 1.6, "film's_change": {"furthest_move": "Zn by 0.57 Å", "move_over_0.5_Å": "1 Zn"}, "hydrogen": [{"nearest_O_Å": 1.219, "next_O_Å": 1.24, "between_those_O_Å": 2.43, "nearest_O's_metals": "Ga at 1.82 Å (4 O), Zn at 1.95 Å (4 O), Zn at 2.37 Å (4 O)", "Bader_charge_e": 0.6}], "atoms_within_3.5_Å_of_the_moving_H_xyz": "H 0.00 0.00 0.00; O -0.36 -0.21 1.15; O 0.33 -0.15 -1.19; Zn 1.03 -1.66 -0.10; Ga -1.49 1.19 1.41; O -1.33 2.12 -0.16; O 2.44 -0.45 0.53; In -1.41 0.99 -1.93; In 2.33 0.58 -1.59; Zn 0.49 -1.08 2.66; O 2.27 2.20 -0.23; O 0.48 -3.44 0.02", "imaginary_wavenumber_cm⁻¹": 911, "over_the_lowest_site_eV": {"r²SCAN": 1.4, "HSE06": 1.4, "DD-PBE0": 1.41, "HISS": 1.53, "HSE06, relaxed": 1.41}, "prefactor_from_r²SCAN's_lowest_site_THz": {"100 °C": 4.7, "200 °C": 2.9, "300 °C": 2.2, "400 °C": 1.8}, "share_of_the_network's_resistance_in_r²SCAN": {"100 °C": "2%", "400 °C": "4%"}}, {"step": "the proton moves to another O", "top": "a saddle", "sites": ["In2Ga", "In3Zn"], "H_moves_Å": 1.41, "film's_change": {"furthest_move": "Ga by 0.68 Å", "move_over_0.5_Å": "1 Ga", "bonds_broken": "1 Ga–O", "bonds_made": "1 Ga–O"}, "hydrogen": [{"nearest_O_Å": 1.174, "next_O_Å": 1.34, "between_those_O_Å": 2.49, "nearest_O's_metals": "Ga at 1.93 Å (4 O), In at 2.17 Å (5 O), In at 2.41 Å (6 O)", "Bader_charge_e": 0.61}], "atoms_within_3.5_Å_of_the_moving_H_xyz": "H 0.00 0.00 0.00; O -0.06 0.21 -1.15; O 0.23 -0.50 1.22; In 0.05 -1.94 -1.38; In 0.66 1.34 2.10; O 1.87 1.94 0.22; O -1.11 2.24 1.28; Ga -1.25 1.33 -2.18; O -1.50 -2.47 0.11; In -1.50 -1.51 1.99; In 1.87 1.49 -1.81; Zn 1.78 -1.81 2.32", "imaginary_wavenumber_cm⁻¹": 938, "over_the_lowest_site_eV": {"r²SCAN": 1.13, "HSE06": 1.07, "DD-PBE0": 1.09, "HISS": 1.21, "HSE06, relaxed": 1.07}, "prefactor_from_r²SCAN's_lowest_site_THz": {"100 °C": 60.0, "200 °C": 35.0, "300 °C": 26.0, "400 °C": 22.0}, "share_of_the_network's_resistance_in_r²SCAN": {"100 °C": "0%", "400 °C": "0%"}, "sets_the_barrier_in": ["HISS"]}], "long-range_barrier_eV": {"r²SCAN": 1.17, "HSE06": 1.09, "DD-PBE0": 1.1, "HISS": 1.21, "HSE06, relaxed": 1.08}, "its_range_across_methods": {"eV": 0.13, "percent_of_their_mean": 12}, "that_barrier_plus_the_lowest_site's_formation_energy_eV": {"r²SCAN": -0.24, "HSE06": -0.1, "DD-PBE0": 0.24, "HISS": 0.31, "HSE06, relaxed": -0.06}, "level_(+1/−1)_between_the_lowest_forms,_with_H⁻_alone_at_−1,_from_the_conduction_edge_eV": {"r²SCAN": 1.24, "HSE06": 1.08, "DD-PBE0": 0.74, "HISS": 0.76, "HSE06, relaxed": 1.03}, "that_level_with_the_lower_of_H⁻_and_a_hydroxyl_beside_two_trapped_electrons_eV": {"r²SCAN": 1.07, "HSE06": 0.81, "DD-PBE0": 0.48, "HISS": 0.52, "HSE06, relaxed": 0.74}, "methods_agree_on_that_one's_sign": true, "note_on_it": "In r²SCAN it rests on a shallow trap, whose electrons the band may take in a larger cell.", "diffusivity": {"100 °C": {"log10_of_D_in_cm²/s": {"r²SCAN": -18.5, "HSE06": -16.4, "DD-PBE0": -16.3, "HISS": -16.3, "HSE06, relaxed": -16.5}, "range_in_decades": 2.2, "log10_of_D_at_the_edge": "the same", "proton's_over_deuteron's_in_r²SCAN": 1.1}, "200 °C": {"log10_of_D_in_cm²/s": {"r²SCAN": -15.0, "HSE06": -13.4, "DD-PBE0": -13.3, "HISS": -13.2, "HSE06, relaxed": -13.5}, "range_in_decades": 1.8, "log10_of_D_at_the_edge": "the same", "proton's_over_deuteron's_in_r²SCAN": 1.2}, "300 °C": {"log10_of_D_in_cm²/s": {"r²SCAN": -12.7, "HSE06": -11.5, "DD-PBE0": -11.4, "HISS": -11.2, "HSE06, relaxed": -11.6}, "range_in_decades": 1.5, "log10_of_D_at_the_edge": "the same", "proton's_over_deuteron's_in_r²SCAN": 1.2}, "400 °C": {"log10_of_D_in_cm²/s": {"r²SCAN": -11.1, "HSE06": -10.1, "DD-PBE0": -10.1, "HISS": -9.8, "HSE06, relaxed": -10.2}, "range_in_decades": 1.3, "log10_of_D_at_the_edge": "the same", "proton's_over_deuteron's_in_r²SCAN": 1.3}}, "Arrhenius_fit_of_D": {"activation_energy_eV": {"r²SCAN": 1.22, "HSE06": 1.04, "DD-PBE0": 1.03, "HISS": 1.09, "HSE06, relaxed": 1.05}, "log10_of_D0_in_cm²/s": {"r²SCAN": -2.0, "HSE06": -2.4, "DD-PBE0": -2.4, "HISS": -1.6, "HSE06, relaxed": -2.3}}, "notes": ["The defect was undone at 27 minima of charge +1, and the film gained under 0.05 eV at each."], "run_times": ["rough r²SCAN relaxations of a search, in our DFT code (168 atoms): 37 s on 8 vCPUs (Intel Xeon).", "rough r²SCAN searches for saddles, from guesses or nudged elastic bands, with their descents, in our DFT code, 116 runs (169 atoms): 34 to 141 s each on one H200.", "rough r²SCAN searches for saddles, from guesses or nudged elastic bands, with their descents, in our DFT code, 4 runs (169 atoms): 54 to 74 s each on one H100.", "rough r²SCAN relaxations of a search, in our DFT code, 32 runs (168 atoms): 7 to 18 s each on one H200.", "rough r²SCAN searches for saddles, from guesses or nudged elastic bands, with their descents, in our DFT code, 4 runs (169 atoms): 205 to 636 s each on 8 vCPUs (AMD EPYC, Intel Xeon).", "r²SCAN relaxation and single point, in our DFT code, 4 runs (169 atoms): 13 to 22 s each on one H200.", "single points in HSE06, DD-PBE0, HISS, with the search for lower states, in our DFT code, 14 runs (169 atoms): 37 to 60 s each on one H200.", "HSE06 relaxation and single point, in our DFT code, 6 runs (169 atoms): 21 to 29 s each on one H200.", "the whole cell's rough r²SCAN force constants, by finite differences, in our DFT code, 13 runs (169 atoms): 117 to 171 s each on one H200.", "r²SCAN relaxation and single point, in our DFT code, 2 runs (169 atoms): 15 to 16 s each on one H100.", "the whole cell's rough r²SCAN force constants, by finite differences, in our DFT code, 3 runs (169 atoms): 134 to 160 s each on one H100.", "r²SCAN saddle search and single point, in our DFT code, 7 runs (169 atoms): 14 to 25 s each on one H200.", "HSE06 saddle search and single point, in our DFT code, 8 runs (169 atoms): 28 to 55 s each on one H200.", "r²SCAN saddle search and single point, in our DFT code (169 atoms): 16 s on one H100.", "the molecule H₂ in each method, in our DFT code (2 atoms): 46 s on one H200.", "r²SCAN saddle search and single point, in our DFT code, 2 runs (169 atoms): 459 to 476 s each on 8 vCPUs (AMD EPYC, Intel Xeon).", "single points in HSE06, DD-PBE0, HISS, with the search for lower states, in our DFT code, 2 runs (169 atoms): 39 to 59 s each on one H100.", "HSE06 saddle search and single point, in our DFT code, 2 runs (169 atoms): 37 to 38 s each on one H100."]}